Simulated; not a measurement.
{"formula": "Mg6In5Sn", "space_group": "Immm", "property": "electric field gradients and quadrupole couplings", "method": {"name": "r²SCAN", "program": "dft", "known_error": "In our tests on 74 crystals, 83 quadrupole couplings of various elements lay typically 10% from the measured ones, and within 25% four times in five, though small ones can be far off."}, "notes": ["The gradients are for atoms at rest. Vzz is the tensor's principal value of largest size. A coupling is the size of eQVzz/h, for the isotope's tabulated quadrupole moment Q (Stone, IAEA, INDC(NDS)-0833, 2021). A site's number counts its element's sites in the structure's order.", "Spin–orbit coupling is left out, which can move the gradients at and beside In and Sn. In our tests it moved some heavy elements' by next to nothing, and Bi's in Bi₂Se₃ by over half."], "caution": "Some of these results are doubtful; see the notes after them.", "values": {"sites": {"Mg1": {"Vzz_1e21_V_per_m2": null}, "Mg2": {"Vzz_1e21_V_per_m2": 0.07, "asymmetry": 0.29, "isotope": "25Mg", "quadrupole_coupling_size_MHz": 0.333, "highest_NQR_line_MHz": 0.098}, "In1": {"Vzz_1e21_V_per_m2": -5.46, "asymmetry": 0.06, "Vzz_axis": "along b", "isotope": "115In", "quadrupole_coupling_size_MHz": 102, "highest_NQR_line_MHz": 17.0}, "In2": {"Vzz_1e21_V_per_m2": -3.38, "asymmetry": 0.05, "Vzz_axis": "along b", "isotope": "115In", "quadrupole_coupling_size_MHz": 63.0, "highest_NQR_line_MHz": 10.5}, "In3": {"Vzz_1e21_V_per_m2": -5.66, "asymmetry": 0.04, "Vzz_axis": "along b", "isotope": "115In", "quadrupole_coupling_size_MHz": 106, "highest_NQR_line_MHz": 17.6}, "Sn": {"Vzz_1e21_V_per_m2": -7.95, "asymmetry": 0.03}}}, "structure": {"cell": {"a": 4.574, "b": 8.734, "c": 13.709}, "sites": [["Mg", "4g", 0, 0.2511, 0], ["Mg", "8l", 0, 0.2492, 0.3336], ["In", "2b", 0, 0.5, 0.5], ["In", "4i", 0, 0, 0.165], ["In", "4j", 0.5, 0, 0.3296], ["Sn", "2c", 0.5, 0.5, 0]], "relaxed_in": "r²SCAN", "starting_structure": "a calculated one from the Alexandria database"}, "ground_state": {"method": "r²SCAN", "program": "dft", "energy_above_hull_meV_per_atom": 31, "magnetic_order": "none"}, "notes_on_the_results": {"notes": ["In 10²¹ V/m², Vzz comes out as +0.09 (asymmetry 0.84) at Mg1. That isn't given as a value, since it changes much with the k-points.", "At In1, a coarser mesh of k-points changes the gradient by 7%.", "By Löwdin's projections, In1's p orbital along the axis of Vzz holds 1.16 electrons, and the two across it 0.82 each on average; In2's p orbital along the axis of Vzz holds 1.11 electrons, and the two across it 0.84 each on average; In3's p orbital along the axis of Vzz holds 1.14 electrons, and the two across it 0.82 each on average. These counts move charge from anions to cations, so they compare only between sites with like neighbours, and to about 0.03 electron. In our tests such counts followed large changes of a gradient, but not always those of about 10%.", "At Mg2 and Sn, a coarser mesh of k-points may change the gradient by up to a quarter, or by 0.04 × 10²¹ V/m² where it is small.", "Where the asymmetry is near 1, Vzz's sign and axis say little."]}, "run_times": {"this_property": ["r²SCAN single point with electric field gradients, 2 runs (12 atoms): 9 s (324 k-points) and 15 s (675 k-points) on 16 vCPUs (AMD EPYC).", "r²SCAN single point (12 atoms, 324 k-points): 11 s on 16 vCPUs (AMD EPYC).", "Together these used 9.3 vCPU-minutes."]}}